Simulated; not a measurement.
{"formula": "Na3Mn2TaS6", "space_group": "C2/m", "property": "band gap", "method": {"name": "HSE06, without phonons or spin–orbit coupling, but for the values that name the coupling", "program": "dft", "known_error": "In our tests on 44 magnetic insulators of 3d metals, HSE06 missed the measured gap, mostly an edge of absorption, by 0.7 eV on average, and was usually too wide."}, "notes": ["That is with the moments along c, and is only an estimate, since a magnet's band edges may be other states in the two methods.", "Coordinates of k are in the reciprocal axes of the conventional cell.", "The remaining notes are on the crystal's structure and ground state.", "r²SCAN can choose the wrong magnetic order, or give one to a crystal that really has none."], "structure": {"cell": {"a": 6.422, "b": 11.127, "c": 6.856, "beta": 108.25}, "sites": [["Na", "2a", 0, 0, 0], ["Na", "4g", 0, 0.3299, 0], ["Mn", "4h", 0, 0.1662, 0.5], ["Ta", "2d", 0, 0.5, 0.5], ["S", "4i", 0.253, 0, 0.7129], ["S", "8j", 0.2307, 0.3404, 0.7135]], "relaxed_in": "r²SCAN", "starting_structure": "a calculated one from the Alexandria database"}, "values": {"band_gap_eV": 1.55, "gap_type": "indirect", "valence_top_at": "zone-boundary point k = (0, 1, 0)", "conduction_bottom_at": "zone-boundary point k = (0.5, 0.5, −0.5)", "least_direct_gap_eV": 1.59, "least_direct_gap_at": "zone-boundary point k = (0, 1, 0)", "band_gap_with_spin_orbit_eV": 1.52}, "ground_state": {"method": "r²SCAN", "program": "dft", "energy_above_hull_meV_per_atom": 19, "band_gap_eV": 0.81, "band_gap_with_spin_orbit_eV": 0.78, "magnetic_order": "antiferromagnetic"}, "notes_on_the_results": {"notes": ["The gap with spin–orbit coupling is HSE06's, less the 0.03 eV that the coupling takes from the gap in r²SCAN on this structure."]}, "run_times": {"this_property": ["HSE06 single point with band energies (12 atoms, 36 k-points, bands at 4 k-points, spin-polarised): 55 s on 16 vCPUs (Intel Xeon)."]}}